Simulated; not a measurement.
{"formula": "Co2VSn", "space_group": "Fm-3m", "property": "magnetic moments under pressure", "method": {"name": "r²SCAN, from cells of slightly less and more volume with the shape and atoms relaxed, at 0 K", "program": "dft", "known_error": "In our tests of r²SCAN on three strongly magnetic metals, the net moment's fall with pressure was within 12% of the measured one in two of them, but three times too small in YFe₂, and in 29 crystals whose d ln m/d ln V was 1 or more, another meta-GGA found no magnetic order in half, and typically differed by a factor of two in the rest."}, "notes": ["The values leave out spin–orbit coupling.", "The remaining notes are on the crystal's structure and ground state.", "r²SCAN can give a metal moments that are too large, or that the real one lacks, and can choose the wrong order."], "caution": "Some of these results are doubtful; see the notes after them.", "values": {"log_moment_slope_with_log_volume": 0.25, "hydrostatic_bulk_modulus_GPa": 191}, "structure": {"cell": {"a": 5.975}, "sites": [["Co", "8c", 0.25, 0.25, 0.25], ["V", "4a", 0, 0, 0], ["Sn", "4b", 0.5, 0.5, 0.5]], "relaxed_in": "r²SCAN", "starting_structure": "a measured one from the Crystallography Open Database"}, "ground_state": {"method": "r²SCAN", "program": "dft", "energy_above_hull_meV_per_atom": 0, "magnetic_order": "ferromagnetic"}, "notes_on_the_results": {"notes": ["With 2% less and more volume (steps of 0.02 in ln V), and the shape and atoms relaxed, in the same magnetic order, the pressure changes by +4.01 and −3.64 GPa, which is a bulk modulus of 191 GPa.", "The integral of the spin density's size, which is 0.86 μB per atom, changes by −0.49% when squeezed and by +0.51% when stretched, so d ln m/d ln V is 0.25. The net moment doesn't change.", "Its elastic constants didn't settle whether the structure is mechanically stable, and these results are for it with its symmetry kept."]}, "run_times": {"this_property": ["r²SCAN relaxation in a fixed cell, 3 runs (4 atoms, 16×16×16 k-mesh, spin-polarised, 1 step): 12 to 19 s each on 16 vCPUs, summing to 49 s."]}}